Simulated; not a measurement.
{"formula": "Ba2Ta2O7", "space_group": "C2/m", "property": "Seebeck coefficient against doping and temperature", "of": {"carriers": "electrons"}, "method": {"name": "Boltzmann equation at a constant relaxation time, on HSE06's bands with spin–orbit coupling, as our own script fitted them to its levels and r²SCAN's", "program": "The DFT code and BoltzTraP2 26.3.1", "known_error": "In our only tests with gaps over 1 eV in r²SCAN, on three oxides and TiCoSb, whose gaps reach 2.2 eV, it fell short of all 14 measured coefficients, typically by a third."}, "notes": ["BoltzTraP2 interpolated the bands from 161 k-points that symmetry leaves distinct, and misses further points near the edges by about 1 meV.", "Each mass is that of one parabolic band with as many electrons and the same conductivity or Seebeck coefficient.", "The values without an axis are for grains of all orientations side by side. In so low a symmetry the axes are the conductivity's principal ones, which are found anew at each doping and temperature.", "While one sign of carrier conducts, the coefficient depends on how the relaxation time changes with energy, and not on its length. The second set of values has scattering in proportion to the density of states, which in doped crystals missed measurements by more, nearly always falling short, and sometimes had the wrong sign.", "The highest power factor is sought among the dopings of 10¹⁷ to 10²¹ per cm³ that give the coefficient the carriers' own sign, and leave the Fermi level within 0.5 eV of the gap.", "Doping only moves the Fermi level in the static crystal's bands, which is crude at 10²¹ per cm³. Phonon drag and polarons are left out, and whether the crystal can be so doped or so heated isn't calculated.", "The remaining notes are on the crystal's structure and ground state.", "In a wide-gap oxide of Ti, V, Nb, Ta, Mo or W, the gap in r²SCAN is typically 0 to 15% below the measured edge of absorption, by our tests."], "caution": "Some of these results are doubtful; see the notes after them.", "structure": {"cell": {"a": 7.961, "b": 10.555, "c": 5.474, "beta": 101.68}, "sites": [["Ba", "4g", 0, 0.304, 0], ["Ta", "4i", 0.2229, 0, 0.4143], ["O", "2c", 0, 0, 0.5], ["O", "4i", 0.3858, 0, 0.7038], ["O", "8j", 0.2396, 0.1428, 0.2298]], "relaxed_in": "r²SCAN", "starting_structure": "a calculated one from the Alexandria database"}, "values": {"net_doping_per_cm3": [1e+18, 1e+19, 1e+20, 1e+21], "seebeck_coefficient_microvolt_per_K": {"300 K": [-414, -222, -73, null], "600 K": [-504, -308, -131, null], "900 K": [-556, -359, -173, null]}, "seebeck_coefficient_with_scattering_by_density_of_states_microvolt_per_K": {"300 K": [-364, -178, -48, null], "600 K": [-454, -260, -92, null], "900 K": [-504, -308, -126, null]}, "seebeck_coefficient_by_axis_microvolt_per_K": {"best conducting": {"300 K": [-414, -222, -74, null], "600 K": [-505, -309, -133, null], "900 K": [-560, -363, -178, null]}, "second": {"300 K": [-413, -222, -73, null], "600 K": [-503, -307, -130, null], "900 K": [-555, -358, -172, null]}, "third": {"300 K": [-413, -222, -73, null], "600 K": [-502, -306, -129, null], "900 K": [-552, -355, -167, null]}}, "conductivity_over_relaxation_time_1e18_per_ohm_m_s": {"300 K": [0.052, 0.51, 4.9, null], "600 K": [0.05, 0.5, 4.8, null], "900 K": [0.048, 0.48, 4.6, null]}, "conductivity_over_relaxation_time_by_axis_1e18_per_ohm_m_s": {"best conducting": {"300 K": [0.055, 0.55, 5.3, null], "600 K": [0.054, 0.54, 5.2, null], "900 K": [0.052, 0.52, 5.1, null]}, "second": {"300 K": [0.05, 0.5, 4.8, null], "600 K": [0.048, 0.48, 4.6, null], "900 K": [0.046, 0.46, 4.4, null]}, "third": {"300 K": [0.049, 0.49, 4.7, null], "600 K": [0.048, 0.47, 4.6, null], "900 K": [0.045, 0.45, 4.3, null]}}, "fermi_level_above_the_conduction_band_bottom_eV": {"300 K": [-0.06, 0.01, 0.14, null], "600 K": [-0.17, -0.05, 0.12, null], "900 K": [-0.31, -0.13, 0.09, null]}, "conductivity_mass_in_electron_masses": {"300 K": [0.55, 0.55, 0.57, null], "600 K": [0.56, 0.57, 0.58, null], "900 K": [0.59, 0.59, 0.61, null]}, "seebeck_mass_in_electron_masses": {"300 K": [0.54, 0.54, 0.54, null], "600 K": [0.54, 0.54, 0.54, null], "900 K": [0.54, 0.54, 0.54, null]}, "highest_power_factor_over_relaxation_time_1e10_W_per_m_K2_s": {"300 K": 3.0, "600 K": 8.3, "900 K": 14}, "doping_at_that_power_factor_per_cm3": {"300 K": 4e+19, "600 K": 9e+19, "900 K": 1e+20}, "seebeck_coefficient_at_that_power_factor_microvolt_per_K": {"300 K": -130, "600 K": -136, "900 K": -146}, "gap_of_these_bands_eV": 5.69}, "ground_state": {"method": "r²SCAN", "program": "dft", "energy_above_hull_meV_per_atom": 145, "magnetic_order": "none"}, "notes_on_the_results": {"notes": ["The bands are r²SCAN's, corrected by a fit to HSE06's own levels at 41 k-points. Near the edges the fit misses a point that is left out of it by about 2 meV, on average.", "The bands have a gap of 5.69 eV, against a gap of 4.70 eV in r²SCAN with spin–orbit coupling.", "Within 0.3 eV of their bottom, the conduction bands have minima at Γ (one valley).", "A null Seebeck coefficient at one doping is where the Fermi level would lie over 0.5 eV beyond the gap, which wasn't calculated.", "The remaining notes are on the crystal's structure and ground state.", "Another structure of this formula, one from the Materials Project in space group Cmcm, lies 132 meV per atom below the crystal."]}, "run_times": {"this_property": ["r²SCAN+SOC single point with band energies, 5 runs (11 atoms, 48 k-points): from 9 s (bands at 4 k-points) to 33 s (bands at 91 k-points) on 16 vCPUs (Intel Xeon), summing to 92 s.", "Gaussian-process model of a hybrid's correction to the bands, 3 runs: 1 to 2 s each on 4 vCPUs (AMD EPYC), summing to 5 s.", "HSE06+SOC single point with band energies, 2 runs (11 atoms, 3×3×3 k-mesh, light settings): 2.3 min (bands at 13 k-points) and 2.8 min (bands at 18 k-points) on 16 vCPUs (Intel Xeon).", "BoltzTraP2, band interpolation and Boltzmann transport (11 atoms, 12 bands, 161 irreducible k-points): 6 s on 4 vCPUs (AMD EPYC).", "BoltzTraP2, band interpolation and search for valleys (11 atoms, 12 bands, 161 irreducible k-points): 4 s on 4 vCPUs (AMD EPYC).", "Together these used 1.8 vCPU-hours."]}}